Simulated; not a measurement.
{"formula": "RbCrP2Se2S5", "space_group": "C2", "property": "electric field gradients and quadrupole couplings", "method": {"name": "r²SCAN+rVV10", "program": "dft", "known_error": "In our tests on 74 crystals, none a known magnet or with a U, 83 quadrupole couplings lay typically 10% from the measured ones, but small ones can be far off, and in four salts with nearly degenerate d orbitals Fe's Mössbauer splittings were mostly 1.6 to 3 times too large."}, "notes": ["The gradients are for atoms at rest. Vzz is the tensor's principal value of largest size. A coupling is the size of eQVzz/h, for the isotope's tabulated quadrupole moment Q (Stone, IAEA, INDC(NDS)-0833, 2021). A site's number counts its element's sites in the structure's order.", "The gradients are those of the magnetic state, whose order, uneven filling of the orbitals or slight distortion can give a site a gradient or an asymmetry that the structure's symmetry forbids. Where it makes a site's atoms differ, the largest is given. An NQR line leaves out the hyperfine field of that order, which would split it.", "The remaining notes are on the crystal's structure and ground state.", "Without a U, the gap in r²SCAN+rVV10 of a compound with moments on an open d shell can be several times too narrow.", "r²SCAN+rVV10 can choose the wrong magnetic order, or give one to a crystal that really has none."], "values": {"sites": {"Rb": {"Vzz_1e21_V_per_m2": 2.89, "asymmetry": 0.49, "Vzz_axis": "along b", "isotope": "87Rb", "quadrupole_coupling_size_MHz": 9.32, "highest_NQR_line_MHz": 4.84}, "Cr": {"Vzz_1e21_V_per_m2": -0.165, "asymmetry": 0.03, "isotope": "53Cr", "quadrupole_coupling_size_MHz": 0.597, "highest_NQR_line_MHz": 0.299}, "P": {"Vzz_1e21_V_per_m2": 3.15, "asymmetry": 0.27}, "Se": {"Vzz_1e21_V_per_m2": 41.7, "asymmetry": 0.47}, "S1": {"Vzz_1e21_V_per_m2": -20.1, "asymmetry": 0.68, "isotope": "33S", "quadrupole_coupling_size_MHz": 33.6, "highest_NQR_line_MHz": 18.1}, "S2": {"Vzz_1e21_V_per_m2": 18.4, "asymmetry": 0.43, "isotope": "33S", "quadrupole_coupling_size_MHz": 30.8, "highest_NQR_line_MHz": 15.9}, "S3": {"Vzz_1e21_V_per_m2": 17.7, "asymmetry": 0.58, "isotope": "33S", "quadrupole_coupling_size_MHz": 29.7, "highest_NQR_line_MHz": 15.7}}}, "structure": {"cell": {"a": 8.713, "b": 9.748, "c": 6.515, "beta": 96.7}, "sites": [["Rb", "2a", 0, 0, 0], ["Cr", "2b", 0, 0.6148, 0.5], ["P", "4c", 0.1988, 0.2718, 0.5776], ["Se", "4c", 0.1614, 0.6403, 0.2032], ["S", "2b", 0, 0.1438, 0.5], ["S", "4c", 0.1436, 0.446, 0.7181], ["S", "4c", 0.1788, 0.7847, 0.6667]], "relaxed_in": "r²SCAN+rVV10", "starting_structure": "a calculated one from the Open Quantum Materials Database"}, "ground_state": {"method": "r²SCAN+rVV10", "program": "dft", "energy_above_hull_meV_per_atom": 5, "magnetic_order": "antiferromagnetic"}, "run_times": {"this_property": ["r²SCAN+rVV10 single point with electric field gradients (22 atoms, 72 k-points, spin-polarised): 75 s on 16 vCPUs (Intel Xeon)."]}}